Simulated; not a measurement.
{"formula": "Cs3La2Br9", "space_group": "R-3c", "property": "relaxed structure and formation energy", "method": {"name": "r²SCAN+rVV10", "program": "dft"}, "notes": ["A learned potential took the relaxation's first steps, and DFT finished it. No distortion of lower symmetry was looked for, except any that an order of spins or orbitals brings, so the crystal may be unstable against one.", "The hull is built from a list of measured and predicted phases of these elements, in the same method. Most of those were relaxed by a learned potential and then loosely by DFT, which in a few left the potential's cell as it was.", "A label such as Br1 counts that element's sites, in the structure's order.", "The formation energy is relative to bcc Cs, double hcp La and solid Br₂.", "Our list of phases has no other structure of this formula, so none was compared.", "The gap of a halide in r²SCAN+rVV10 is typically 25 to 35% too narrow, by our tests."], "structure": {"cell": {"a": 13.968, "c": 19.096}, "sites": [["Cs", "18e", 0.3319, 0, 0.25], ["La", "12c", 0, 0, 0.1418], ["Br", "18e", 0.8408, 0, 0.25], ["Br", "36f", 0.013, 0.1919, 0.4193]], "relaxed_in": "r²SCAN+rVV10", "before_relaxation": {"source": "a calculated one from the Alexandria database", "space_group": "R-3c", "cell": {"a": 14.361, "c": 19.893}, "sites": [["Cs", "18e", 0.331, 0, 0.25], ["La", "12c", 0, 0, 0.1449], ["Br", "18e", 0.845, 0, 0.25], ["Br", "36f", 0.0134, 0.1875, 0.415]]}}, "values": {"formation_energy_eV_per_atom": -2.187, "energy_above_hull_meV_per_atom": 44, "cohesive_energy_eV_per_atom": 3.91, "band_gap_eV": 4.04, "gap_is_direct": true, "least_direct_gap_eV": 4.04, "density_g_per_cm3": 4.31, "volume_Å3_per_atom": 38.41, "magnetic_order": "none", "dimensions_of_bonding": 3, "is_polar": false, "nearest_neighbours_Å": {"La–Br": 2.84, "Cs–Br": 3.76}, "neighbours": {"Cs": "12 Br at 3.76 to 4.22 Å [CsBr₁₂ anticuboctahedron]", "La": "6 Br (3 at 2.84 and 3 at 3.04 Å) [LaBr₆ octahedron, angles 79 to 104°]", "Br1": "2 La at 3.04 Å (86° apart) and 4 Cs (2 at 4.01 and 2 at 4.02 Å)", "Br2": "1 La at 2.84 Å and 4 Cs at 3.76 to 4.22 Å"}, "lowest_mixture_of_other_formulas": [{"formula": "Cs2LaBr5", "space_group": "Pnma", "share_of_atoms": 0.857, "formation_energy_eV_per_atom": -2.219, "structure_is_from": "the Materials Project"}, {"formula": "LaBr3", "space_group": "P6_3/m", "share_of_atoms": 0.143, "formation_energy_eV_per_atom": -2.301, "structure_is_from": "the Materials Project"}], "energy_above_that_mixture_meV_per_atom": 44}, "notes_on_the_results": {"notes": ["Through its 6 Br, La shares a face with 1 La. That count leaves out Cs.", "The relaxed crystal is itself among the listed phases, one built by analogy with a form of Cs₃Tb₂Br₉.", "No moments survive from a start with parallel spins.", "The band gap is direct, at Γ."], "on_the_method": {"known_error": "On compounds with a large volume per atom in our tests, it missed measured formation enthalpies by 0.06 eV per atom and volumes by 1.7% on average. Its competing phases and elements may have used any of our builds. Put on one zero, their energies agreed within 0.13 meV per atom in nine of ten, but about one magnetic run in fifty ended in another state."}}, "run_times": {"relaxation_and_ground_state": ["The learned potential PET-MAD, first guess at the structure, which DFT may not use (28 atoms): 12 s on 4 vCPUs (AMD EPYC).", "r²SCAN+rVV10 single point (28 atoms, 3×3×3 k-mesh, spin-polarised): 20 s on 16 vCPUs (Intel Xeon).", "r²SCAN+rVV10 relaxation, 2 runs (28 atoms): 17 s (50 k-points, 2 steps) and 26 s (3×3×3 k-mesh, 6 steps) on 16 vCPUs (Intel Xeon).", "r²SCAN+rVV10 single point with band energies, 2 runs (28 atoms, 3×3×3 k-mesh): 12 s (bands at 3 k-points) and 33 s (bands at 24 k-points) on 16 vCPUs (Intel Xeon).", "Together these used 30 vCPU-minutes."]}}